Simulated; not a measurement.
{"formula": "NbCuZn", "space_group": "P2_1/m", "property": "orbital make-up of the electronic states", "method": {"name": "r²SCAN, with Löwdin's projections of the states", "program": "our DFT code", "known_error": "In our tests on 61 crystals, our DFT code and VASP agreed within 0.05 eV on a centre and 1 point on a share nine times in ten, but another choice of orbitals often changes a share by 10 to 60% of itself, and typically moves a centre by 0.1 eV, or by 0.3 for an early metal's d and 0.7 for a metal's p."}, "notes": ["Our DFT code projects the states on free atoms' orbitals, made orthogonal by Löwdin's method, and our own script averages over energy, so counts and shares are approximate.", "A shell's centre is the mean energy of the middle 80% of its filled states, over all its element's atoms, and its marks are the means around their 10% and 90% points. Its count includes its share of the bonds, so a formally empty shell has one too.", "In our tests against measurement (in arXiv:1505.05245 and arXiv:2007.11150), r²SCAN put the d states of Zn and Cd 1.6 to 3.2 eV too high.", "Energies are from the Fermi level, and states are counted down to −12 eV, or −17 for Nb 4d and Zn 3d. A shell may have gaps between its marks, so its centre is a mean and needn't be a level. Weight in a distant band can pull a mark far out, and the centre too.", "Densities of states are of both spins, and are converged to about 5%, except beside narrow peaks and in dips. Those at the Fermi level are averaged over about 0.1 eV, so beside a steep edge they take in its tail.", "The rest of the states lies in shells that aren't named, such as most elements' outer s, or in no orbital, as between the atoms. Most metals' empty p shells aren't projected on, so their neighbours' counts and shares take in part of that weight."], "values": {"filled_shells": {"Nb 4d": {"electrons_per_atom": 4.6, "centre_eV": -1.88, "lower_mark_eV": -4.7, "upper_mark_eV": -0.4}, "Cu 3d": {"electrons_per_atom": 9.8, "centre_eV": -3.11, "lower_mark_eV": -4.2, "upper_mark_eV": -2.1}, "Zn 3d": {"electrons_per_atom": 9.9, "centre_eV": -7.46, "lower_mark_eV": -7.7, "upper_mark_eV": -7.1}}, "states_at_the_fermi_level_per_eV_per_atom": 0.52, "mean_states_per_eV_per_atom_in_ranges_from_the_fermi_level": {"−1.5 to 0 eV": 0.73, "−0.3 to 0 eV": 0.58, "0 to 0.3 eV": 0.51, "0 to 1.5 eV": 0.41}, "shares_at_the_fermi_level_percent": {"Nb 4d": 60, "Cu 3d": 7, "Zn 3d": 1, "the rest": 32}, "states_at_the_fermi_level_per_eV_per_atom_of_its_element": {"Nb 4d": 0.93, "Cu 3d": 0.11, "Zn 3d": 0.016}}, "structure": {"cell": {"a": 2.707, "b": 4.34, "c": 7.424, "beta": 95}, "sites": [["Nb", "2e", 0.1834, 0.25, 0.109], ["Cu", "2e", 0.7434, 0.25, 0.4459], ["Zn", "2e", 0.3123, 0.25, 0.7372]], "relaxed_in": "r²SCAN", "starting_structure": "a calculated one from the Alexandria database"}, "ground_state": {"method": "r²SCAN", "program": "our DFT code", "energy_above_hull_meV_per_atom": 108, "magnetic_order": "none"}, "notes_on_the_results": {"notes": ["Within 1.5 eV of the Fermi level the density of states, per eV and atom and averaged over about 0.1 eV, is highest (0.91) at −1.25 eV. Within 1.5 eV of the Fermi level it is lowest (0.31) at +1.10 eV."]}, "run_times": {"this_property": ["Our DFT code, r²SCAN single point with density of states (6 atoms, 520 k-points, 3,240-point k-mesh for the density of states): 39 s on 16 vCPUs (Intel Xeon)."]}}